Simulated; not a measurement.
{"material": "amorphous Y₀.₆Dy₀.₄O₁.₂₉N₀.₁₄ on GaN", "family": "amorphous insulators on GaN and silicon carbide", "design": {"channel": "GaN", "host": "Y", "guest": "Dy", "share": 0.4, "nitrogen": 0.1}, "what": "one cell of amorphous Y₀.₆Dy₀.₄O₁.₂₉N₀.₁₄", "formula": "Dy16Y24N6O51", "method": "Quenched from the melt with the learned potential PET-MAD, which also gave the vibrations, and relaxed with its cell in r²SCAN (our DFT code). The gap with vibrations is from one snapshot, so its difference from the gap at rest is noisy. A gap is at Γ. It passes over one filled level for every 20 anions, and up to as many empty ones that are spread over fewer than ten atoms. The optical permittivity is from r²SCAN in VASP.", "check_against_measurements": {"summary": "Barriers for holes were compared with 18 photoemission values from three groups, mostly of simple oxides on GaN. A change of insulator within one group's values was 0.63 eV off, against 1.03 eV for predicting no change, but among the metal oxides alone it was hardly better than predicting no change. Barriers for electrons failed the same check (1.6 eV off, no better than no change), and oxynitrides, the interface's own dipole and the other properties are unchecked.", "properties": {"barrier for holes": {"bar": "missed, with an error in a change of 0.63 eV, where 0.5 was allowed and predicting no change gives 1.03", "least_change_taken_as_resolved": "0.65 eV"}}, "failed": {"barrier for electrons": "an error in a change of 1.63 eV, against a bar of 0.50 and 1.60 for predicting no change"}}, "known_limit": "Against 12 measured cases on GaN and SiC, ten of this method's conduction edges were within about 0.8 eV, as often high as low. MgO's was about 3 eV too low, and that of an oxide of Al and Ti 1.5 eV too high. So a change in the barrier for electrons between insulators was no better than predicting none. Where our DFT code holds a lanthanide's 4f shell in the core, it uses pslibrary's PAW files with an added f projector. That projector was set by agreement with VASP, so a repeat in VASP isn't wholly independent.", "caveats": ["The learned potential treated Dy as Y. DFT has Dy with its 4f shell in the core, so the edges leave out any 4f levels.", "By our own rule, a cell is partly crystallised if its cations' strongest Bragg peak is over half a perfect crystal's. Glassy ones have 0.15 to 0.4 of it, and some lie between.", "The hybrid's gaps of these glasses can miss those of real films by about 2 eV either way. Silica's is 9.9 eV against a measured 8.9 (Afanas'ev and Stesmans, 2000), and MgO's barriers on GaN are 2.3 eV for holes and 0.1 for electrons, against a measured 1.2 and 2.8 (Supardan and colleagues, 2019)."], "quench_ps": 13.8, "partly_crystallised": false, "density_g_cm3": 6.136, "optical_permittivity_zz": 3.966, "gap_ev": {"r2scan": 2.741, "hse06": 3.527, "dielectric_dependent_pbe0": 4.268, "dielectric_dependent_pbe0_with_vibrations": 4.155}, "cations": {"Dy": {"anions_around": 5.938, "median_bond_angstrom": 2.294}, "Y": {"anions_around": 5.833, "median_bond_angstrom": 2.272}}, "largest_force_left_ev_angstrom": 0.017, "structure_from_learned_potential": {"lattice_angstrom": [[11.533, 0.0, 0.0], [0.0, 11.533, 0.0], [0.0, 0.0, 11.533]], "sites_fractional": [["O", 0.074, 0.9514, 0.3241], ["O", 0.0081, 0.4942, 0.7081], ["O", 0.0857, 0.229, 0.1048], ["O", 0.9462, 0.4681, 0.4551], ["Dy", 0.1143, 0.4192, 0.5672], ["Y", 0.1026, 0.6102, 0.1516], ["O", 0.4421, 0.1186, 0.5143], ["Dy", 0.6286, 0.492, 0.819], ["Y", 0.6724, 0.1702, 0.9383], ["O", 0.2194, 0.5281, 0.9019], ["O", 0.1481, 0.0411, 0.6018], ["Dy", 0.8031, 0.8371, 0.425], ["O", 0.2781, 0.29, 0.8941], ["O", 0.9912, 0.7543, 0.8053], ["O", 0.7075, 0.4392, 0.2325], ["Dy", 0.5563, 0.3196, 0.267], ["Y", 0.6429, 0.7571, 0.6532], ["O", 0.3711, 0.2309, 0.2376], ["Dy", 0.3209, 0.2399, 0.4368], ["Y", 0.1394, 0.7948, 0.4162], ["O", 0.9461, 0.4658, 0.9391], ["O", 0.9663, 0.714, 0.0677], ["Y", 0.6424, 0.8613, 0.1511], ["N", 0.3038, 0.9755, 0.11], ["Y", 0.7628, 0.0239, 0.6722], ["Y", 0.167, 0.1698, 0.7408], ["Y", 0.8564, 0.5678, 0.6119], ["O", 0.4298, 0.6159, 0.4617], ["Dy", 0.885, 0.3314, 0.7761], ["O", 0.5078, 0.921, 0.2644], ["O", 0.9247, 0.2145, 0.3464], ["Y", 0.5121, 0.9474, 0.8204], ["Y", 0.3516, 0.7177, 0.6164], ["Dy", 0.5679, 0.5114, 0.5397], ["Y", 0.1661, 0.0771, 0.1962], ["Y", 0.1169, 0.377, 0.9722], ["Y", 0.3321, 0.524, 0.3342], ["N", 0.2856, 0.776, 0.8236], ["Dy", 0.1901, 0.8907, 0.9685], ["O", 0.2021, 0.4443, 0.1426], ["O", 0.5834, 0.1088, 0.7592], ["Y", 0.8369, 0.5743, 0.3177], ["Y", 0.1348, 0.6359, 0.7689], ["Dy", 0.0309, 0.0869, 0.4668], ["Y", 0.9565, 0.8584, 0.1891], ["O", 0.5134, 0.6199, 0.6931], ["O", 0.9178, 0.9398, 0.5645], ["O", 0.4536, 0.4729, 0.1959], ["O", 0.2561, 0.2965, 0.6281], ["O", 0.1468, 0.7544, 0.5979], ["O", 0.1604, 0.1767, 0.3612], ["N", 0.735, 0.6588, 0.4909], ["O", 0.6786, 0.8863, 0.7843], ["O", 0.0402, 0.2532, 0.8523], ["O", 0.2159, 0.6684, 0.2957], ["Y", 0.7922, 0.1236, 0.2414], ["Dy", 0.8181, 0.3947, 0.0668], ["O", 0.4619, 0.4896, 0.9313], ["O", 0.7176, 0.5562, 0.9931], ["Y", 0.3506, 0.8158, 0.2139], ["O", 0.0463, 0.9793, 0.0763], ["N", 0.7468, 0.4115, 0.6296], ["O", 0.4917, 0.3589, 0.4422], ["O", 0.2059, 0.4046, 0.3995], ["Y", 0.8743, 0.6469, 0.9159], ["Y", 0.9688, 0.1164, 0.9659], ["O", 0.2504, 0.5411, 0.6481], ["O", 0.7297, 0.3453, 0.8867], ["O", 0.2311, 0.7327, 0.0742], ["O", 0.1069, 0.0139, 0.8422], ["O", 0.7311, 0.1604, 0.5455], ["O", 0.3228, 0.8512, 0.4159], ["O", 0.5313, 0.2504, 0.0578], ["O", 0.9954, 0.253, 0.6005], ["O", 0.6681, 0.9108, 0.5279], ["O", 0.5109, 0.3846, 0.6959], ["Dy", 0.469, 0.0832, 0.1501], ["Y", 0.8434, 0.3047, 0.4969], ["O", 0.6132, 0.1462, 0.2733], ["O", 0.5801, 0.9978, 0.0079], ["N", 0.7954, 0.9327, 0.2486], ["Dy", 0.358, 0.6569, 0.9544], ["O", 0.9632, 0.7268, 0.3354], ["Dy", 0.3783, 0.3574, 0.0548], ["Dy", 0.5669, 0.2279, 0.6081], ["Y", 0.0613, 0.8967, 0.6947], ["Dy", 0.0723, 0.3364, 0.2701], ["N", 0.8188, 0.1961, 0.0672], ["O", 0.7552, 0.6343, 0.7631], ["O", 0.8355, 0.1269, 0.8179], ["O", 0.9578, 0.4738, 0.195], ["Dy", 0.5989, 0.5806, 0.1319], ["O", 0.4713, 0.8625, 0.6439], ["O", 0.7143, 0.6974, 0.2217], ["Y", 0.3423, 0.4192, 0.7647], ["Y", 0.4852, 0.9463, 0.4638], ["O", 0.4873, 0.7325, 0.0936]]}, "structure_after_r2scan": {"lattice_angstrom": [[11.499, -0.803, -0.345], [-0.803, 11.654, 0.214], [-0.345, 0.214, 11.444]], "sites_fractional": [["O", 0.0657, 0.9484, 0.3324], ["O", 0.006, 0.5155, 0.7127], ["O", 0.103, 0.2293, 0.1037], ["O", 0.9299, 0.4776, 0.4632], ["Dy", 0.1009, 0.4406, 0.562], ["Y", 0.0874, 0.6129, 0.1815], ["O", 0.442, 0.1396, 0.5114], ["Dy", 0.6354, 0.4811, 0.8172], ["Y", 0.6754, 0.151, 0.9367], ["O", 0.2331, 0.5371, 0.8784], ["O", 0.1546, 0.0883, 0.594], ["Dy", 0.803, 0.8418, 0.4355], ["O", 0.2754, 0.3077, 0.8836], ["O", 0.0322, 0.7691, 0.8192], ["O", 0.6889, 0.432, 0.2324], ["Dy", 0.5261, 0.3047, 0.2822], ["Y", 0.6449, 0.7526, 0.6563], ["O", 0.3674, 0.2036, 0.1887], ["Dy", 0.2902, 0.2398, 0.4891], ["Y", 0.1454, 0.8036, 0.4096], ["O", 0.9566, 0.4665, 0.9527], ["O", 0.9964, 0.7319, 0.0596], ["Y", 0.6415, 0.8516, 0.1524], ["N", 0.2947, 0.9503, 0.133], ["Y", 0.7616, 0.0227, 0.6823], ["Y", 0.1508, 0.1975, 0.7563], ["Y", 0.8493, 0.5646, 0.6072], ["O", 0.4485, 0.6212, 0.4201], ["Dy", 0.8913, 0.3382, 0.7848], ["O", 0.5241, 0.9146, 0.266], ["O", 0.9165, 0.2094, 0.3617], ["Y", 0.4913, 0.9155, 0.8099], ["Y", 0.3667, 0.7119, 0.5474], ["Dy", 0.5611, 0.5082, 0.5247], ["Y", 0.1867, 0.0799, 0.1955], ["Y", 0.1319, 0.3972, 0.9783], ["Y", 0.3275, 0.5012, 0.3104], ["N", 0.3125, 0.8002, 0.8534], ["Dy", 0.165, 0.8655, 0.9857], ["O", 0.1839, 0.4614, 0.1589], ["O", 0.5773, 0.0911, 0.7655], ["Y", 0.8284, 0.5705, 0.3168], ["Y", 0.1592, 0.6649, 0.7548], ["Dy", 0.0213, 0.0788, 0.4498], ["Y", 0.9392, 0.8507, 0.1887], ["O", 0.5054, 0.6061, 0.6683], ["O", 0.9183, 0.9472, 0.5795], ["O", 0.4473, 0.4463, 0.1771], ["O", 0.2369, 0.3303, 0.6374], ["O", 0.1483, 0.7849, 0.5944], ["O", 0.1598, 0.1776, 0.3524], ["N", 0.7352, 0.6554, 0.4813], ["O", 0.6734, 0.8754, 0.7908], ["O", 0.0365, 0.267, 0.8681], ["O", 0.2223, 0.6619, 0.3262], ["Y", 0.7735, 0.121, 0.2493], ["Dy", 0.8108, 0.3898, 0.071], ["O", 0.4828, 0.5006, 0.9323], ["O", 0.734, 0.5441, 0.9883], ["Y", 0.3586, 0.7972, 0.2311], ["O", 0.0416, 0.9788, 0.0799], ["N", 0.726, 0.4018, 0.6146], ["O", 0.4414, 0.3754, 0.4225], ["O", 0.1861, 0.3984, 0.4033], ["Y", 0.8998, 0.6409, 0.9117], ["Y", 0.9686, 0.1219, 0.9846], ["O", 0.2485, 0.5702, 0.6283], ["O", 0.7268, 0.3361, 0.8755], ["O", 0.2343, 0.7099, 0.0854], ["O", 0.1138, 0.0254, 0.8462], ["O", 0.7096, 0.1492, 0.5533], ["O", 0.3401, 0.8624, 0.416], ["O", 0.5442, 0.2282, 0.036], ["O", 0.9772, 0.2764, 0.6209], ["O", 0.6757, 0.9048, 0.5259], ["O", 0.4956, 0.3763, 0.6958], ["Dy", 0.4708, 0.0611, 0.141], ["Y", 0.8316, 0.2996, 0.499], ["O", 0.5953, 0.1407, 0.2945], ["O", 0.5819, 0.98, 0.0158], ["N", 0.7998, 0.9395, 0.2625], ["Dy", 0.3583, 0.6611, 0.9735], ["O", 0.9831, 0.7103, 0.3143], ["Dy", 0.4039, 0.3263, 0.0291], ["Dy", 0.5728, 0.2296, 0.6362], ["Y", 0.0775, 0.9189, 0.6937], ["Dy", 0.0635, 0.3223, 0.26], ["N", 0.8261, 0.1963, 0.0791], ["O", 0.7647, 0.6319, 0.7581], ["O", 0.8329, 0.1298, 0.8273], ["O", 0.9421, 0.4639, 0.2095], ["Dy", 0.6017, 0.565, 0.1121], ["O", 0.4795, 0.8536, 0.629], ["O", 0.7455, 0.6994, 0.1881], ["Y", 0.3492, 0.4554, 0.753], ["Y", 0.5124, 0.9823, 0.4541], ["O", 0.4933, 0.7106, 0.1189]]}, "run_times": ["r²SCAN and HSE06 on the channel's crystal in our DFT code (4 atoms): 11 s on 16 vCPUs (Intel Xeon).", "melt, quench and vibrations of the glass with PET-MAD, 6 runs (97 atoms): 1,072 to 1,913 s each on 4 vCPUs (AMD EPYC, Intel Xeon).", "r²SCAN relaxation of the glass in our DFT code, 6 runs (97 atoms): 138 to 640 s each on 16 vCPUs (AMD EPYC, Intel Xeon).", "levels of the glass in our DFT code, once with HSE06 and twice with dielectric-dependent PBE0, 6 runs (97 atoms): 222 to 451 s each on 16 vCPUs (AMD EPYC, Intel Xeon).", "melt and quench of the insulator on the channel with PET-MAD, 10 runs (281 atoms): 1,366 to 1,872 s each on 16 vCPUs (AMD EPYC, Intel Xeon).", "r²SCAN relaxation of the stack in our DFT code, 10 runs (371 atoms): 379 to 1,293 s each on 16 vCPUs (AMD EPYC, Intel Xeon)."]}